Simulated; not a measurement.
{"formula": "C15H16N2O3", "space_group": "P-1", "property": "Bader charges", "method": {"name": "r²SCAN+rVV10, with Bader's analysis of the density", "program": "our DFT code", "known_error": "In our tests on over 100 crystals, our DFT code's and VASP's mean charges of an element differed by 0.01 e in the median, and by about 0.3 e at most, in perchlorates, where our DFT code's match a calculation with all the electrons."}, "notes": ["Sites are numbered by element in the order of the structure's list, and are given only where an element's atoms differ by 0.05 e or more.", "A Bader charge is not an oxidation state: in a salt it's usually smaller, and in an alloy it also counts how the atoms share the space.", "Our own script averages the atoms' charges, and gives any maximum of the density on a bond between two like atoms of a non-metal or metalloid to those atoms.", "The remaining notes are on the crystal's structure and ground state.", "In a crystal of molecules, the gap in r²SCAN+rVV10 was typically 35 to 45% narrower than by G₀W₀ in our tests."], "structure": {"cell": {"a": 7.828, "b": 8.194, "c": 11.063, "alpha": 98.81, "beta": 111.81, "gamma": 96.19}, "sites": [["C", "2i", 0.0069, 0.0558, 0.3199], ["C", "2i", 0.0132, 0.8235, 0.758], ["C", "2i", 0.1489, 0.0324, 0.6715], ["C", "2i", 0.1626, 0.8608, 0.075], ["C", "2i", 0.1675, 0.6279, 0.4495], ["C", "2i", 0.1914, 0.7916, 0.8247], ["C", "2i", 0.2051, 0.6964, 0.027], ["C", "2i", 0.2324, 0.5728, 0.099], ["C", "2i", 0.2599, 0.5184, 0.8589], ["C", "2i", 0.2712, 0.4119, 0.0548], ["C", "2i", 0.2847, 0.3934, 0.9279], ["C", "2i", 0.3258, 0.9984, 0.7393], ["C", "2i", 0.3483, 0.8765, 0.8158], ["C", "2i", 0.3787, 0.6431, 0.3302], ["C", "2i", 0.4889, 0.2911, 0.4304], ["H", "2i", 0.0134, 0.8626, 0.0254], ["H", "2i", 0.0573, 0.6294, 0.3546], ["H", "2i", 0.1057, 0.2432, 0.2303], ["H", "2i", 0.1451, 0.0303, 0.374], ["H", "2i", 0.1344, 0.1286, 0.613], ["H", "2i", 0.147, 0.5045, 0.474], ["H", "2i", 0.1596, 0.723, 0.527], ["H", "2i", 0.1966, 0.8798, 0.1813], ["H", "2i", 0.2394, 0.9656, 0.0551], ["H", "2i", 0.2765, 0.509, 0.7654], ["H", "2i", 0.3203, 0.2793, 0.8879], ["H", "2i", 0.3663, 0.3224, 0.4461], ["H", "2i", 0.4459, 0.0698, 0.7332], ["H", "2i", 0.4846, 0.8444, 0.8662], ["H", "2i", 0.4633, 0.1567, 0.3879], ["H", "2i", 0.487, 0.6408, 0.6406], ["O", "2i", 0.2133, 0.6005, 0.2196], ["O", "2i", 0.2921, 0.3007, 0.1226], ["O", "2i", 0.4688, 0.3371, 0.677], ["N", "2i", 0.2166, 0.6659, 0.9048], ["N", "2i", 0.3497, 0.664, 0.4435]], "relaxed_in": "r²SCAN+rVV10", "starting_structure": "a measured one from the Crystallography Open Database"}, "values": {"mean_charges_e": {"C": 0.34, "H": 0.07, "O": -1.23, "N": -1.32}, "charges_of_unlike_sites_e": {"C1": -0.04, "C2": -0.04, "C3": -0.04, "C4": -0.02, "C5": 0.34, "C6": 0.29, "C7": 0.46, "C8": 0.49, "C9": 0.4, "C10": 0.97, "C11": 0.0, "C12": -0.04, "C13": -0.04, "C14": 2.11, "C15": 0.34, "H1": 0.09, "H2": 0.07, "H3": 0.13, "H4": 0.04, "H5": 0.07, "H6": 0.03, "H7": 0.05, "H8": 0.04, "H9": 0.07, "H10": 0.12, "H11": 0.09, "H12": 0.06, "H13": 0.07, "H14": 0.13, "H15": 0.02, "H16": 0.08, "O1": -1.18, "O2": -1.24, "O3": -1.27, "N1": -1.36, "N2": -1.29}, "mean_basin_volumes_Å3": {"C": 9.5, "H": 6.4, "O": 16.0, "N": 11.4}}, "ground_state": {"method": "r²SCAN+rVV10", "program": "our DFT code", "energy_above_hull_meV_per_atom": 193, "magnetic_order": "none"}, "notes_on_the_results": {"notes": ["The remaining notes are on the crystal's structure and ground state.", "Its volume ends 5% smaller than in the measured structure from which it began. The calculation leaves out thermal and zero-point expansion."]}, "run_times": {"this_property": ["Our DFT code, r²SCAN+rVV10 single point with Bader charges (72 atoms, 72 k-points): 29 s on 16 vCPUs (AMD EPYC)."]}}